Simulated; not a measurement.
{"formula": "CrCoIr6", "space_group": "P4/mmm", "property": "plasma frequency and Fermi velocity", "method": {"name": "r²SCAN", "program": "The DFT code and BoltzTraP2 26.3.1", "known_error": "In our tests on 28 metals, its plasma frequencies missed the measured ones by 13% in the median and were mostly too high, most of all in the magnets Fe and FeSn, at 1.7 and 2.6 times the measured."}, "notes": ["BoltzTraP2 interpolated the bands from 1125 irreducible k-points. The sums over the Fermi surface are at 300 K, without spin–orbit coupling. The plasma frequency is Drude's, unscreened. All electrons are taken to have one mean free path λ, which isn't calculated. Correlations that make electrons heavier are left out.", "These are the figures of the magnetic order that is given, and can change much with that order.", "The remaining notes are on the crystal's structure and ground state.", "r²SCAN puts the magnetic metals Cr, Fe and Co too low in energy beside many of their compounds, so one that has been made can seem unstable, most of all where that element is among its competing phases.", "r²SCAN can give a metal moments that are too large, or that the real one lacks, and can choose the wrong order."], "structure": {"cell": {"a": 5.374, "c": 3.79}, "sites": [["Cr", "1a", 0, 0, 0], ["Co", "1c", 0.5, 0.5, 0], ["Ir", "2f", 0, 0.5, 0], ["Ir", "4k", 0.2509, 0.2509, 0.5]], "relaxed_in": "r²SCAN", "starting_structure": "a calculated one from the Alexandria database"}, "values": {"plasma_frequency_eV": 6.38, "rms_fermi_velocity_1e5_m_per_s": 5.19, "resistivity_times_mean_free_path_1e-16_ohm_m2": 6.87, "lowest_plasma_frequency_eV": 6.16, "highest_plasma_frequency_eV": 6.49, "resistivity_times_mean_free_path_along_best_axis_1e-16_ohm_m2": 6.76, "resistivity_times_mean_free_path_along_worst_axis_1e-16_ohm_m2": 7.11, "spin_polarisation_of_current_percent": -32}, "ground_state": {"method": "r²SCAN", "program": "dft", "energy_above_hull_meV_per_atom": 33, "magnetic_order": "ferrimagnetic"}, "notes_on_the_results": {"notes": ["The plasma frequency is 6.49 eV in the ab plane and 6.16 along c, with a root mean square of 6.38.", "The resistivity times λ is 6.76 × 10⁻¹⁶ Ω m² in the ab plane and 7.11 along c, with a harmonic mean of 6.87.", "The mean plasma frequency is 3.73 eV for the majority spin and 5.18 eV for the minority spin, which add in squares. In these sums the two spins have 0.29 and 0.50 states per eV and atom, with root-mean-square velocities of 5.00 and 5.30 × 10⁵ m/s. With one relaxation time, the current's spin polarisation is 32%, in favour of the minority spin."]}, "run_times": {"this_property": ["r²SCAN single point with band energies, 8 runs (8 atoms, 784 k-points, spin-polarised): from 16 s (bands at 80 k-points) to 31 s (bands at 320 k-points) on 16 vCPUs (AMD EPYC), summing to 3.0 min.", "BoltzTraP2, band interpolation and Boltzmann transport, 4 runs (8 atoms): from 10 s (22 bands, 80 irreducible k-points) to 26 s (23 bands, 1,125 irreducible k-points) on 4 vCPUs (Intel Xeon), summing to 73 s.", "Together these used 52 vCPU-minutes."]}}